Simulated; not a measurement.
{"formula": "Ru2Ge3", "space_group": "Pbcn", "property": "effective masses", "method": {"name": "r²SCAN without spin–orbit coupling or phonons, as the bare bands' conductivity masses, averaged over each edge's carriers at 300 K", "program": "The DFT code and BoltzTraP2 26.3.1", "known_error": "We have no test on the edges of a gap that may lie between d levels, whose masses depend strongly on the functional."}, "notes": ["A carrier's mass is the harmonic mean over directions.", "The distance to the next band is the least at one k-point, among the states within 0.1 eV of the edge.", "The remaining notes are on the crystal's structure and ground state.", "In an intermetallic compound, boride, carbide or silicide of a transition metal, the gap in r²SCAN can be too wide as well as too narrow."], "values": {"electron_mass_mₑ": 1.9, "electron_masses_by_direction_mₑ": {"along c": 0.89, "along a": 2.8, "along b": 9.4}, "electron_density_of_states_mass_mₑ": 3.0, "effective_density_of_conduction_states_at_300_K_per_cm3": 1.3e+20, "conduction_bottom_at": "Γ", "distance_to_the_next_conduction_band_eV": 0.0, "hole_mass_mₑ": 0.26, "hole_masses_by_direction_mₑ": {"along b": 0.15, "along a": 0.35, "along c": 0.52}, "hole_density_of_states_mass_mₑ": 0.29, "effective_density_of_valence_states_at_300_K_per_cm3": 3.9e+18, "valence_top_at": "Γ", "distance_to_the_next_valence_band_eV": 0.42}, "structure": {"cell": {"a": 11.462, "b": 9.248, "c": 5.726}, "sites": [["Ru", "4c", 0, 0.0434, 0.25], ["Ru", "4c", 0, 0.5741, 0.25], ["Ru", "8d", 0.2462, 0.1877, 0.2414], ["Ge", "8d", 0.074, 0.2158, 0.9591], ["Ge", "8d", 0.1344, 0.3989, 0.4025], ["Ge", "8d", 0.1749, 0.0666, 0.5878]], "relaxed_in": "r²SCAN", "starting_structure": "a calculated one from the Materials Project"}, "ground_state": {"method": "r²SCAN", "program": "dft", "energy_above_hull_meV_per_atom": 0, "magnetic_order": "none"}, "run_times": {"this_property": ["r²SCAN single point with band energies, 6 runs (40 atoms, 54 k-points): from 24 s (bands at 26 k-points) to 2.2 min (bands at 320 k-points) on 16 vCPUs (AMD EPYC), summing to 9.4 min.", "BoltzTraP2, band interpolation and Boltzmann transport (40 atoms, 10 bands, 545 irreducible k-points): 10 s on 4 vCPUs (AMD EPYC).", "Together these used 2.5 vCPU-hours."]}}